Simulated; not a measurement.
{"formula": "Ti5FeNi4", "space_group": "P4/mmm", "property": "magnetic moments under pressure", "method": {"name": "r²SCAN, from cells of slightly less and more volume with the shape and atoms relaxed, at 0 K", "program": "dft", "known_error": "In our tests of r²SCAN on three strongly magnetic metals, the net moment's fall with pressure was within 12% of the measured one in two of them, but three times too small in YFe₂, and in 29 crystals whose d ln m/d ln V was 1 or more, another meta-GGA found no magnetic order in half, and typically differed by a factor of two in the rest."}, "notes": ["The remaining notes are on the crystal's structure and ground state.", "r²SCAN puts the magnetic metals Cr, Fe and Co too low in energy beside many of their compounds, so one that has been made can seem unstable, most of all where that element is among its competing phases.", "r²SCAN can give a metal moments that are too large, or that the real one lacks, and can choose the wrong order."], "caution": "Some of these results are doubtful; see the notes after them.", "values": {"log_moment_slope_with_log_volume": null, "hydrostatic_bulk_modulus_GPa": 141}, "structure": {"cell": {"a": 2.926, "c": 15.609}, "sites": [["Ti", "1a", 0, 0, 0], ["Ti", "2g", 0, 0, 0.2023], ["Ti", "2g", 0, 0, 0.4048], ["Fe", "1d", 0.5, 0.5, 0.5], ["Ni", "2h", 0.5, 0.5, 0.0904], ["Ni", "2h", 0.5, 0.5, 0.3123]], "relaxed_in": "r²SCAN", "starting_structure": "a calculated one from the Alexandria database"}, "ground_state": {"method": "r²SCAN", "program": "dft", "energy_above_hull_meV_per_atom": 49, "magnetic_order": "antiferromagnetic", "kind_of_order_is_decided_in_this_method": false}, "notes_on_the_results": {"notes": ["With 2% less and more volume (steps of 0.02 in ln V), and the shape and atoms relaxed, in the same magnetic order, the pressure changes by +2.65 and −2.97 GPa, which is a bulk modulus of 141 GPa. Each 1% of volume changes a by 0.41% and c by 0.17%.", "The integral of the spin density's size, which is 0.40 μB per atom, changes by −52.80% when squeezed and by +11.87% when stretched. Those make no single slope, as where the spin state changes. The squeezed side alone gives a d ln m/d ln V of 26.40 and the stretched side 5.93, and neither counts as a result.", "Its elastic constants give a hydrostatic bulk modulus of 149 GPa instead, so the modulus and any slopes are rough.", "The remaining notes are on the crystal's structure and ground state.", "The magnetic order is undecided, since the lowest states are too close to rank with confidence."]}, "run_times": {"this_property": ["r²SCAN relaxation in a fixed cell, 9 runs (20 atoms, 324 k-points, spin-polarised): from 67 s (3 steps) to 4.8 min (4 steps) on 16 vCPUs, summing to 24 min."]}}